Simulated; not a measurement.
{"material": "amorphous Si₂Ta₂O₉ on GaN", "family": "amorphous insulators on GaN and silicon carbide", "design": {"channel": "GaN", "host": "Si", "guest": "Ta", "share": 0.5, "nitrogen": 0}, "what": "one periodic stack of amorphous Si₂Ta₂O₉ and GaN(0001), with two interfaces", "formula": "Ga120Ta18H18N120O90Si18", "method": "Quenched from the melt with the learned potential PET-MAD, and partly relaxed in r²SCAN with the channel's inner planes held. The barriers use this stack's line-up, HSE06 edges for the channel, and dielectric-dependent PBE0 edges for the vibrating glass. The channel is two mirrored halves, whose backs are capped with hydrogen and face each other across a gap.", "check_against_measurements": {"summary": "Barriers for holes were compared with 18 photoemission values from three groups, mostly of simple oxides on GaN. A change of insulator within one group's values was 0.63 eV off, against 1.03 eV for predicting no change, but among the metal oxides alone it was hardly better than predicting no change. Barriers for electrons failed the same check (1.6 eV off, no better than no change), and oxynitrides, the interface's own dipole and the other properties are unchecked.", "properties": {"barrier for holes": {"bar": "missed, with an error in a change of 0.63 eV, where 0.5 was allowed and predicting no change gives 1.03", "least_change_taken_as_resolved": "0.65 eV"}}, "failed": {"barrier for electrons": "an error in a change of 1.63 eV, against a bar of 0.50 and 1.60 for predicting no change"}}, "known_limit": "Against 12 measured cases on GaN and SiC, ten of this method's conduction edges were within about 0.8 eV, as often high as low. MgO's was about 3 eV too low, and that of an oxide of Al and Ti 1.5 eV too high. So a change in the barrier for electrons between insulators was no better than predicting none.", "caveats": ["By our own rule, a cell is partly crystallised if its cations' strongest Bragg peak is over half a perfect crystal's. Glassy ones have 0.15 to 0.4 of it, and some lie between.", "The hybrid's gaps of these glasses can miss those of real films by about 2 eV either way. Silica's is 9.9 eV against a measured 8.9 (Afanas'ev and Stesmans, 2000), and MgO's barriers on GaN are 2.3 eV for holes and 0.1 for electrons, against a measured 1.2 and 2.8 (Supardan and colleagues, 2019)."], "against_photoemission": "This very pair wasn't compared. In the check's SiO₂ on GaN, the barrier for holes is within 0.1 eV of the median of 2 series of measurements (whose values span 1.2 eV). In the check's Ta₂O₅ on GaN, the insulator's conduction edge over the channel's valence edge is 0.78 eV above one group's measured value, and the barrier for holes is 0.44 eV above one group's measured value. This design may miss by another amount.", "quench_ps": 13.8, "partly_crystallised": false, "strongest_bragg_peak_of_the_cations": 0.211, "barriers_ev": {"electrons": 1.97, "holes": 1.633}, "r2scan_gap_at_one_k_point_ev": 1.313, "largest_force_left_ev_angstrom": 0.07, "structure_from_learned_potential": {"lattice_angstrom": [[9.567, 5.524, 0.0], [-9.567, 5.524, 0.0], [0.0, 0.0, 49.021]], "sites_fractional": [["Ga", 0.0031, 0.4974, 0.5729], ["Ga", 0.165, 0.8271, 0.5714], ["Ga", 0.0013, 0.9995, 0.5719], ["Ga", 0.1673, 0.3262, 0.5729], ["Ga", 0.3327, 0.6571, 0.5721], ["Ga", 0.3415, 0.1691, 0.5706], ["Ga", 0.5009, 0.5032, 0.5682], ["Ga", 0.6704, 0.8382, 0.572], ["Ga", 0.4942, 0.996, 0.5734], ["Ga", 0.664, 0.3372, 0.5717], ["Ga", 0.8358, 0.6679, 0.5693], ["Ga", 0.8324, 0.1712, 0.5725], ["N", 0.1692, 0.6617, 0.5591], ["N", 0.3297, 0.9948, 0.5589], ["N", 0.17, 0.1618, 0.559], ["N", 0.3306, 0.4916, 0.5577], ["N", 0.4989, 0.8303, 0.5605], ["N", 0.5042, 0.3402, 0.557], ["N", 0.6692, 0.6706, 0.5581], ["N", 0.8359, 0.0062, 0.5593], ["N", 0.6604, 0.1661, 0.5601], ["N", 0.838, 0.5009, 0.5588], ["N", 0.0014, 0.8327, 0.5584], ["N", 0.0039, 0.3324, 0.5596], ["Ga", 0.1668, 0.6655, 0.5194], ["Ga", 0.3329, 0.999, 0.5193], ["Ga", 0.1672, 0.1662, 0.5193], ["Ga", 0.3321, 0.4984, 0.5185], ["Ga", 0.4996, 0.833, 0.5199], ["Ga", 0.5008, 0.334, 0.5181], ["Ga", 0.6672, 0.6677, 0.5184], ["Ga", 0.8339, 0.0014, 0.5195], ["Ga", 0.6655, 0.1663, 0.5198], ["Ga", 0.8344, 0.4998, 0.5191], ["Ga", 0.0008, 0.8339, 0.5188], ["Ga", 0.0009, 0.3334, 0.5197], ["N", 0.0, 0.5, 0.5063], ["N", 0.1667, 0.8333, 0.5063], ["N", 0.0, 0.0, 0.5063], ["N", 0.1667, 0.3333, 0.5063], ["N", 0.3333, 0.6667, 0.5063], ["N", 0.3333, 0.1667, 0.5063], ["N", 0.5, 0.5, 0.5063], ["N", 0.6667, 0.8333, 0.5063], ["N", 0.5, 0.0, 0.5063], ["N", 0.6667, 0.3333, 0.5063], ["N", 0.8333, 0.6667, 0.5063], ["N", 0.8333, 0.1667, 0.5063], ["Ga", 0.0, 0.5, 0.4664], ["Ga", 0.1667, 0.8333, 0.4664], ["Ga", 0.0, 0.0, 0.4664], ["Ga", 0.1667, 0.3333, 0.4664], ["Ga", 0.3333, 0.6667, 0.4664], ["Ga", 0.3333, 0.1667, 0.4664], ["Ga", 0.5, 0.5, 0.4664], ["Ga", 0.6667, 0.8333, 0.4664], ["Ga", 0.5, 0.0, 0.4664], ["Ga", 0.6667, 0.3333, 0.4664], ["Ga", 0.8333, 0.6667, 0.4664], ["Ga", 0.8333, 0.1667, 0.4664], ["N", 0.1667, 0.6667, 0.4533], ["N", 0.3333, 1.0, 0.4533], ["N", 0.1667, 0.1667, 0.4533], ["N", 0.3333, 0.5, 0.4533], ["N", 0.5, 0.8333, 0.4533], ["N", 0.5, 0.3333, 0.4533], ["N", 0.6667, 0.6667, 0.4533], ["N", 0.8333, 1.0, 0.4533], ["N", 0.6667, 0.1667, 0.4533], ["N", 0.8333, 0.5, 0.4533], ["N", 0.0, 0.8333, 0.4533], ["N", 1.0, 0.3333, 0.4533], ["Ga", 0.1667, 0.6667, 0.4134], ["Ga", 0.3333, 1.0, 0.4134], ["Ga", 0.1667, 0.1667, 0.4134], ["Ga", 0.3333, 0.5, 0.4134], ["Ga", 0.5, 0.8333, 0.4134], ["Ga", 0.5, 0.3333, 0.4134], ["Ga", 0.6667, 0.6667, 0.4134], ["Ga", 0.8333, 1.0, 0.4134], ["Ga", 0.6667, 0.1667, 0.4134], ["Ga", 0.8333, 0.5, 0.4134], ["Ga", 0.0, 0.8333, 0.4134], ["Ga", 1.0, 0.3333, 0.4134], ["N", 0.0, 0.5, 0.4004], ["N", 0.1667, 0.8333, 0.4004], ["N", 0.0, 0.0, 0.4004], ["N", 0.1667, 0.3333, 0.4004], ["N", 0.3333, 0.6667, 0.4004], ["N", 0.3333, 0.1667, 0.4004], ["N", 0.5, 0.5, 0.4004], ["N", 0.6667, 0.8333, 0.4004], ["N", 0.5, 0.0, 0.4004], ["N", 0.6667, 0.3333, 0.4004], ["N", 0.8333, 0.6667, 0.4004], ["N", 0.8333, 0.1667, 0.4004], ["Ga", 0.0, 0.5, 0.3604], ["Ga", 0.1667, 0.8333, 0.3604], ["Ga", 0.0, 0.0, 0.3604], ["Ga", 0.1667, 0.3333, 0.3604], ["Ga", 0.3333, 0.6667, 0.3604], ["Ga", 0.3333, 0.1667, 0.3604], ["Ga", 0.5, 0.5, 0.3604], ["Ga", 0.6667, 0.8333, 0.3604], ["Ga", 0.5, 0.0, 0.3604], ["Ga", 0.6667, 0.3333, 0.3604], ["Ga", 0.8333, 0.6667, 0.3604], ["Ga", 0.8333, 0.1667, 0.3604], ["N", 0.1667, 0.6667, 0.3474], ["N", 0.3333, 1.0, 0.3474], ["N", 0.1667, 0.1667, 0.3474], ["N", 0.3333, 0.5, 0.3474], ["N", 0.5, 0.8333, 0.3474], ["N", 0.5, 0.3333, 0.3474], ["N", 0.6667, 0.6667, 0.3474], ["N", 0.8333, 1.0, 0.3474], ["N", 0.6667, 0.1667, 0.3474], ["N", 0.8333, 0.5, 0.3474], ["N", 0.0, 0.8333, 0.3474], ["N", 1.0, 0.3333, 0.3474], ["H", 0.3333, 1.0, 0.3266], ["H", 0.1667, 0.1667, 0.3266], ["H", 0.3333, 0.5, 0.3266], ["H", 0.5, 0.8333, 0.3266], ["H", 0.6667, 0.6667, 0.3266], ["H", 0.6667, 0.1667, 0.3266], ["H", 0.8333, 0.5, 0.3266], ["H", 0.0, 0.8333, 0.3266], ["H", 1.0, 0.3333, 0.3266], ["Ga", 0.0022, 0.5058, 0.9989], ["Ga", 0.1707, 0.8364, 0.9982], ["Ga", 0.0034, 0.0108, 0.9987], ["Ga", 0.1678, 0.3376, 0.0014], ["Ga", 0.3342, 0.6688, 0.0004], ["Ga", 0.3391, 0.1766, 0.9992], ["Ga", 0.502, 0.505, 0.0009], ["Ga", 0.6634, 0.8337, 0.9997], ["Ga", 0.501, 0.0045, 0.9987], ["Ga", 0.6684, 0.3395, 0.0003], ["Ga", 0.8361, 0.673, 0.9974], ["Ga", 0.8329, 0.1678, 0.0051], ["N", 0.168, 0.6699, 0.0138], ["N", 0.3345, 0.0063, 0.0118], ["N", 0.1693, 0.1714, 0.0135], ["N", 0.3344, 0.5042, 0.0143], ["N", 0.499, 0.838, 0.013], ["N", 0.5041, 0.3401, 0.014], ["N", 0.6713, 0.6711, 0.0129], ["N", 0.8313, 0.9999, 0.0131], ["N", 0.6683, 0.1707, 0.0138], ["N", 0.8367, 0.5074, 0.0121], ["N", 0.0034, 0.8413, 0.0108], ["N", 0.9987, 0.3363, 0.0128], ["Ga", 0.1672, 0.6674, 0.0528], ["Ga", 0.3331, 0.0007, 0.052], ["Ga", 0.1675, 0.1669, 0.0528], ["Ga", 0.334, 0.5012, 0.0533], ["Ga", 0.4996, 0.834, 0.0526], ["Ga", 0.5001, 0.334, 0.0531], ["Ga", 0.6678, 0.6669, 0.0525], ["Ga", 0.8331, 0.9985, 0.0532], ["Ga", 0.6655, 0.1669, 0.0535], ["Ga", 0.8341, 0.5016, 0.0521], ["Ga", 0.0008, 0.8342, 0.0516], ["Ga", 0.001, 0.3353, 0.0533], ["N", 0.0, 0.5, 0.066], ["N", 0.1667, 0.8333, 0.066], ["N", 0.0, 0.0, 0.066], ["N", 0.1667, 0.3333, 0.066], ["N", 0.3333, 0.6667, 0.066], ["N", 0.3333, 0.1667, 0.066], ["N", 0.5, 0.5, 0.066], ["N", 0.6667, 0.8333, 0.066], ["N", 0.5, 0.0, 0.066], ["N", 0.6667, 0.3333, 0.066], ["N", 0.8333, 0.6667, 0.066], ["N", 0.8333, 0.1667, 0.066], ["Ga", 0.0, 0.5, 0.106], ["Ga", 0.1667, 0.8333, 0.106], ["Ga", 0.0, 0.0, 0.106], ["Ga", 0.1667, 0.3333, 0.106], ["Ga", 0.3333, 0.6667, 0.106], ["Ga", 0.3333, 0.1667, 0.106], ["Ga", 0.5, 0.5, 0.106], ["Ga", 0.6667, 0.8333, 0.106], ["Ga", 0.5, 0.0, 0.106], ["Ga", 0.6667, 0.3333, 0.106], ["Ga", 0.8333, 0.6667, 0.106], ["Ga", 0.8333, 0.1667, 0.106], ["N", 0.1667, 0.6667, 0.119], ["N", 0.3333, 1.0, 0.119], ["N", 0.1667, 0.1667, 0.119], ["N", 0.3333, 0.5, 0.119], ["N", 0.5, 0.8333, 0.119], ["N", 0.5, 0.3333, 0.119], ["N", 0.6667, 0.6667, 0.119], ["N", 0.8333, 1.0, 0.119], ["N", 0.6667, 0.1667, 0.119], ["N", 0.8333, 0.5, 0.119], ["N", 0.0, 0.8333, 0.119], ["N", 1.0, 0.3333, 0.119], ["Ga", 0.1667, 0.6667, 0.1589], ["Ga", 0.3333, 1.0, 0.1589], ["Ga", 0.1667, 0.1667, 0.1589], ["Ga", 0.3333, 0.5, 0.1589], ["Ga", 0.5, 0.8333, 0.1589], ["Ga", 0.5, 0.3333, 0.1589], ["Ga", 0.6667, 0.6667, 0.1589], ["Ga", 0.8333, 1.0, 0.1589], ["Ga", 0.6667, 0.1667, 0.1589], ["Ga", 0.8333, 0.5, 0.1589], ["Ga", 0.0, 0.8333, 0.1589], ["Ga", 1.0, 0.3333, 0.1589], ["N", 0.0, 0.5, 0.172], ["N", 0.1667, 0.8333, 0.172], ["N", 0.0, 0.0, 0.172], ["N", 0.1667, 0.3333, 0.172], ["N", 0.3333, 0.6667, 0.172], ["N", 0.3333, 0.1667, 0.172], ["N", 0.5, 0.5, 0.172], ["N", 0.6667, 0.8333, 0.172], ["N", 0.5, 0.0, 0.172], ["N", 0.6667, 0.3333, 0.172], ["N", 0.8333, 0.6667, 0.172], ["N", 0.8333, 0.1667, 0.172], ["Ga", 0.0, 0.5, 0.2119], ["Ga", 0.1667, 0.8333, 0.2119], ["Ga", 0.0, 0.0, 0.2119], ["Ga", 0.1667, 0.3333, 0.2119], ["Ga", 0.3333, 0.6667, 0.2119], ["Ga", 0.3333, 0.1667, 0.2119], ["Ga", 0.5, 0.5, 0.2119], ["Ga", 0.6667, 0.8333, 0.2119], ["Ga", 0.5, 0.0, 0.2119], ["Ga", 0.6667, 0.3333, 0.2119], ["Ga", 0.8333, 0.6667, 0.2119], ["Ga", 0.8333, 0.1667, 0.2119], ["N", 0.1667, 0.6667, 0.225], ["N", 0.3333, 1.0, 0.225], ["N", 0.1667, 0.1667, 0.225], ["N", 0.3333, 0.5, 0.225], ["N", 0.5, 0.8333, 0.225], ["N", 0.5, 0.3333, 0.225], ["N", 0.6667, 0.6667, 0.225], ["N", 0.8333, 1.0, 0.225], ["N", 0.6667, 0.1667, 0.225], ["N", 0.8333, 0.5, 0.225], ["N", 0.0, 0.8333, 0.225], ["N", 1.0, 0.3333, 0.225], ["H", 0.3333, 1.0, 0.2458], ["H", 0.1667, 0.1667, 0.2458], ["H", 0.3333, 0.5, 0.2458], ["H", 0.5, 0.8333, 0.2458], ["H", 0.6667, 0.6667, 0.2458], ["H", 0.6667, 0.1667, 0.2458], ["H", 0.8333, 0.5, 0.2458], ["H", 0.0, 0.8333, 0.2458], ["H", 1.0, 0.3333, 0.2458], ["O", 0.1592, 0.8079, 0.8373], ["Ta", 0.5123, 0.6753, 0.9378], ["O", 0.263, 0.1035, 0.6416], ["O", 0.4211, 0.0203, 0.7235], ["Si", 0.5746, 0.5172, 0.8045], ["O", 0.5596, 0.1873, 0.9178], ["O", 0.685, 0.3282, 0.754], ["O", 0.4745, 0.4723, 0.7781], ["O", 0.2901, 0.5421, 0.6905], ["O", 0.8931, 0.5118, 0.6523], ["O", 0.518, 0.5888, 0.8255], ["O", 0.9525, 0.8457, 0.774], ["O", 0.1627, 0.6146, 0.8688], ["Si", 0.3558, 0.3382, 0.7629], ["Si", 0.8888, 0.7306, 0.7986], ["O", 0.943, 0.092, 0.7922], ["Ta", 0.0716, 0.6561, 0.6373], ["O", 0.4791, 0.517, 0.9641], ["Ta", 0.5477, 0.2042, 0.8271], ["O", 0.5278, 0.0401, 0.9626], ["O", 0.5978, 0.2527, 0.8636], ["Ta", 0.3282, 0.7683, 0.8903], ["O", 0.3543, 0.2299, 0.9636], ["O", 0.3169, 0.5818, 0.6065], ["O", 0.1588, 0.2683, 0.6089], ["O", 0.4571, 0.9748, 0.6107], ["O", 0.8424, 0.6902, 0.9597], ["Si", 0.6664, 0.2526, 0.8926], ["O", 0.8904, 0.0944, 0.8426], ["O", 0.6461, 0.5299, 0.6526], ["Si", 0.3594, 0.6878, 0.6735], ["Si", 0.8049, 0.1853, 0.6962], ["Si", 0.7885, 0.2608, 0.7509], ["O", 0.4462, 0.7896, 0.8586], ["O", 0.8947, 0.2863, 0.7751], ["O", 0.7822, 0.1981, 0.9416], ["O", 0.8427, 0.8422, 0.8833], ["O", 0.5293, 0.3924, 0.6961], ["O", 0.8063, 0.6831, 0.6097], ["Ta", 0.309, 0.3488, 0.9438], ["Ta", 0.0481, 0.0959, 0.702], ["Si", 0.831, 0.8458, 0.6216], ["O", 0.0352, 0.529, 0.9623], ["O", 0.0071, 0.9274, 0.9262], ["O", 0.2211, 0.2439, 0.7807], ["Ta", 0.3766, 0.4385, 0.7014], ["O", 0.3693, 0.071, 0.8389], ["Si", 0.6712, 0.5329, 0.6212], ["O", 0.5358, 0.843, 0.8019], ["O", 0.7484, 0.1645, 0.8886], ["O", 0.5516, 0.6181, 0.695], ["O", 0.2331, 0.2497, 0.689], ["O", 0.4307, 0.8191, 0.6933], ["O", 0.6969, 0.8454, 0.6091], ["O", 0.1355, 0.7768, 0.6076], ["O", 0.4007, 0.0047, 0.6688], ["Ta", 0.0771, 0.6084, 0.8313], ["O", 0.4311, 0.2021, 0.6033], ["O", 0.1158, 0.0129, 0.8557], ["O", 0.663, 0.6811, 0.9183], ["Ta", 0.193, 0.2223, 0.6434], ["O", 0.7028, 0.4191, 0.6075], ["O", 0.3798, 0.4989, 0.9181], ["O", 0.2469, 0.6315, 0.8139], ["O", 0.3198, 0.9198, 0.8886], ["Ta", 0.8905, 0.2184, 0.8129], ["O", 0.9949, 0.0771, 0.9649], ["Si", 0.9154, 0.7855, 0.6755], ["Ta", 0.0689, 0.0487, 0.7786], ["Ta", 0.8181, 0.3304, 0.636], ["Si", 0.6446, 0.5486, 0.6858], ["O", 0.9906, 0.3625, 0.9051], ["O", 0.528, 0.5339, 0.6088], ["O", 0.8659, 0.2589, 0.6664], ["O", 0.4686, 0.7888, 0.9153], ["O", 0.6613, 0.0988, 0.7495], ["O", 0.5642, 0.3734, 0.8163], ["Ta", 0.4395, 0.0975, 0.634], ["Ta", 0.8564, 0.7466, 0.9238], ["O", 0.3434, 0.42, 0.6479], ["O", 0.8822, 0.0977, 0.7048], ["O", 0.2258, 0.675, 0.656], ["O", 0.4743, 0.1093, 0.7904], ["O", 0.9762, 0.9599, 0.6085], ["O", 0.8084, 0.648, 0.6927], ["Si", 0.473, 0.9826, 0.6958], ["O", 0.6622, 0.3257, 0.9638], ["O", 0.9171, 0.0959, 0.9138], ["O", 0.1806, 0.3652, 0.9643], ["O", 0.003, 0.9134, 0.6961], ["O", 0.8538, 0.3025, 0.7199], ["O", 0.3209, 0.4124, 0.737], ["O", 0.9227, 0.519, 0.8562], ["O", 0.1784, 0.1984, 0.9213], ["Si", 0.0289, 0.0796, 0.933], ["O", 0.82, 0.2162, 0.608], ["O", 0.4657, 0.689, 0.6498], ["O", 0.3224, 0.6661, 0.9618], ["O", 0.7106, 0.1899, 0.8191], ["O", 0.8842, 0.8207, 0.8254], ["O", 0.8274, 0.8258, 0.6541], ["O", 0.1696, 0.6497, 0.9182], ["Si", 0.1769, 0.6651, 0.9519], ["O", 0.632, 0.8085, 0.9633], ["Ta", 0.4369, 0.7094, 0.8249], ["Si", 0.6268, 0.1855, 0.9476], ["Si", 0.4106, 0.5603, 0.6286], ["O", 0.1843, 0.8084, 0.9617], ["O", 0.784, 0.4104, 0.9001], ["Si", 0.8627, 0.2058, 0.9133], ["O", 0.168, 0.0045, 0.8047], ["O", 0.0866, 0.0879, 0.7388], ["O", 0.9949, 0.4902, 0.611], ["O", 0.6231, 0.2319, 0.6437], ["O", 0.0133, 0.3949, 0.8233], ["O", 0.9695, 0.643, 0.8038], ["O", 0.9462, 0.6692, 0.9051], ["Si", 0.2047, 0.9696, 0.8351], ["Ta", 0.9834, 0.5251, 0.8935], ["O", 0.7278, 0.619, 0.7927], ["Ta", 0.9232, 0.9474, 0.854], ["Ta", 0.514, 0.1482, 0.7542], ["O", 0.0235, 0.1208, 0.6605], ["O", 0.6412, 0.0805, 0.6918], ["O", 0.4086, 0.2419, 0.7482], ["O", 0.0338, 0.7776, 0.658]]}, "structure_after_r2scan": {"lattice_angstrom": [[9.567, 5.524, 0.0], [-9.567, 5.524, 0.0], [0.0, 0.0, 49.021]], "sites_fractional": [["Ga", 0.0008, 0.4952, 0.5733], ["Ga", 0.1626, 0.8249, 0.5722], ["Ga", 0.9985, 0.9968, 0.5727], ["Ga", 0.1639, 0.3232, 0.5733], ["Ga", 0.3291, 0.6531, 0.5726], ["Ga", 0.3383, 0.1662, 0.5712], ["Ga", 0.4979, 0.4999, 0.5682], ["Ga", 0.6676, 0.8353, 0.5725], ["Ga", 0.4919, 0.9932, 0.5738], ["Ga", 0.6635, 0.335, 0.5713], ["Ga", 0.8332, 0.6655, 0.5696], ["Ga", 0.8304, 0.1689, 0.5733], ["N", 0.1672, 0.6601, 0.5595], ["N", 0.3278, 0.9928, 0.5593], ["N", 0.1671, 0.159, 0.5593], ["N", 0.3282, 0.4889, 0.5578], ["N", 0.4961, 0.8271, 0.5609], ["N", 0.5018, 0.3365, 0.5574], ["N", 0.6667, 0.6678, 0.5583], ["N", 0.8335, 0.0037, 0.5598], ["N", 0.6589, 0.1637, 0.5602], ["N", 0.8362, 0.4994, 0.5589], ["N", 0.9991, 0.8304, 0.5588], ["N", 0.0011, 0.3303, 0.5598], ["Ga", 0.1666, 0.6655, 0.5197], ["Ga", 0.3326, 0.9988, 0.5195], ["Ga", 0.1667, 0.1658, 0.5196], ["Ga", 0.3316, 0.4982, 0.5185], ["Ga", 0.4992, 0.8326, 0.5201], ["Ga", 0.5003, 0.3334, 0.5182], ["Ga", 0.667, 0.6676, 0.5186], ["Ga", 0.8338, 0.0013, 0.5198], ["Ga", 0.6654, 0.1658, 0.5199], ["Ga", 0.8344, 0.4999, 0.5191], ["Ga", 0.0007, 0.8338, 0.5191], ["Ga", 0.0005, 0.3331, 0.5199], ["N", 0.0, 0.5, 0.5063], ["N", 0.1667, 0.8333, 0.5063], ["N", 0.0, 0.0, 0.5063], ["N", 0.1667, 0.3333, 0.5063], ["N", 0.3333, 0.6667, 0.5063], ["N", 0.3333, 0.1667, 0.5063], ["N", 0.5, 0.5, 0.5063], ["N", 0.6667, 0.8333, 0.5063], ["N", 0.5, 0.0, 0.5063], ["N", 0.6667, 0.3333, 0.5063], ["N", 0.8333, 0.6667, 0.5063], ["N", 0.8333, 0.1667, 0.5063], ["Ga", 0.0, 0.5, 0.4664], ["Ga", 0.1667, 0.8333, 0.4664], ["Ga", 0.0, 0.0, 0.4664], ["Ga", 0.1667, 0.3333, 0.4664], ["Ga", 0.3333, 0.6667, 0.4664], ["Ga", 0.3333, 0.1667, 0.4664], ["Ga", 0.5, 0.5, 0.4664], ["Ga", 0.6667, 0.8333, 0.4664], ["Ga", 0.5, 0.0, 0.4664], ["Ga", 0.6667, 0.3333, 0.4664], ["Ga", 0.8333, 0.6667, 0.4664], ["Ga", 0.8333, 0.1667, 0.4664], ["N", 0.1667, 0.6667, 0.4533], ["N", 0.3333, 1.0, 0.4533], ["N", 0.1667, 0.1667, 0.4533], ["N", 0.3333, 0.5, 0.4533], ["N", 0.5, 0.8333, 0.4533], ["N", 0.5, 0.3333, 0.4533], ["N", 0.6667, 0.6667, 0.4533], ["N", 0.8333, 1.0, 0.4533], ["N", 0.6667, 0.1667, 0.4533], ["N", 0.8333, 0.5, 0.4533], ["N", 0.0, 0.8333, 0.4533], ["N", 1.0, 0.3333, 0.4533], ["Ga", 0.1667, 0.6667, 0.4134], ["Ga", 0.3333, 1.0, 0.4134], ["Ga", 0.1667, 0.1667, 0.4134], ["Ga", 0.3333, 0.5, 0.4134], ["Ga", 0.5, 0.8333, 0.4134], ["Ga", 0.5, 0.3333, 0.4134], ["Ga", 0.6667, 0.6667, 0.4134], ["Ga", 0.8333, 1.0, 0.4134], ["Ga", 0.6667, 0.1667, 0.4134], ["Ga", 0.8333, 0.5, 0.4134], ["Ga", 0.0, 0.8333, 0.4134], ["Ga", 1.0, 0.3333, 0.4134], ["N", 0.0, 0.5, 0.4004], ["N", 0.1667, 0.8333, 0.4004], ["N", 0.0, 0.0, 0.4004], ["N", 0.1667, 0.3333, 0.4004], ["N", 0.3333, 0.6667, 0.4004], ["N", 0.3333, 0.1667, 0.4004], ["N", 0.5, 0.5, 0.4004], ["N", 0.6667, 0.8333, 0.4004], ["N", 0.5, 0.0, 0.4004], ["N", 0.6667, 0.3333, 0.4004], ["N", 0.8333, 0.6667, 0.4004], ["N", 0.8333, 0.1667, 0.4004], ["Ga", 0.0, 0.5, 0.3604], ["Ga", 0.1667, 0.8333, 0.3604], ["Ga", 0.0, 0.0, 0.3604], ["Ga", 0.1667, 0.3333, 0.3604], ["Ga", 0.3333, 0.6667, 0.3604], ["Ga", 0.3333, 0.1667, 0.3604], ["Ga", 0.5, 0.5, 0.3604], ["Ga", 0.6667, 0.8333, 0.3604], ["Ga", 0.5, 0.0, 0.3604], ["Ga", 0.6667, 0.3333, 0.3604], ["Ga", 0.8333, 0.6667, 0.3604], ["Ga", 0.8333, 0.1667, 0.3604], ["N", 0.1667, 0.6667, 0.3474], ["N", 0.3333, 1.0, 0.3474], ["N", 0.1667, 0.1667, 0.3474], ["N", 0.3333, 0.5, 0.3474], ["N", 0.5, 0.8333, 0.3474], ["N", 0.5, 0.3333, 0.3474], ["N", 0.6667, 0.6667, 0.3474], ["N", 0.8333, 1.0, 0.3474], ["N", 0.6667, 0.1667, 0.3474], ["N", 0.8333, 0.5, 0.3474], ["N", 0.0, 0.8333, 0.3474], ["N", 1.0, 0.3333, 0.3474], ["H", 0.3333, 1.0, 0.3266], ["H", 0.1667, 0.1667, 0.3266], ["H", 0.3333, 0.5, 0.3266], ["H", 0.5, 0.8333, 0.3266], ["H", 0.6667, 0.6667, 0.3266], ["H", 0.6667, 0.1667, 0.3266], ["H", 0.8333, 0.5, 0.3266], ["H", 0.0, 0.8333, 0.3266], ["H", 1.0, 0.3333, 0.3266], ["Ga", 0.0024, 0.5049, 0.9992], ["Ga", 0.1706, 0.8346, 0.9984], ["Ga", 0.0026, 0.0092, 0.9993], ["Ga", 0.1679, 0.3366, 0.0018], ["Ga", 0.3338, 0.6679, 0.0007], ["Ga", 0.3378, 0.1747, 0.9998], ["Ga", 0.501, 0.5028, 0.0011], ["Ga", 0.6627, 0.832, 1.0], ["Ga", 0.5007, 0.0041, 0.9992], ["Ga", 0.668, 0.3382, 0.0005], ["Ga", 0.8356, 0.6718, 0.9979], ["Ga", 0.8332, 0.167, 0.0043], ["N", 0.1682, 0.6689, 0.0141], ["N", 0.3338, 0.0046, 0.0121], ["N", 0.1687, 0.1703, 0.0139], ["N", 0.3345, 0.5037, 0.0144], ["N", 0.4988, 0.8373, 0.013], ["N", 0.5035, 0.3386, 0.0141], ["N", 0.6702, 0.6693, 0.0131], ["N", 0.8303, 0.9987, 0.0131], ["N", 0.669, 0.17, 0.0138], ["N", 0.8367, 0.5063, 0.0122], ["N", 0.0035, 0.84, 0.011], ["N", 0.9987, 0.3353, 0.0129], ["Ga", 0.1672, 0.6673, 0.0529], ["Ga", 0.3329, 0.0004, 0.0521], ["Ga", 0.1674, 0.1668, 0.053], ["Ga", 0.334, 0.5011, 0.0534], ["Ga", 0.4995, 0.8339, 0.0526], ["Ga", 0.5001, 0.334, 0.0531], ["Ga", 0.6676, 0.6667, 0.0526], ["Ga", 0.8328, 0.9986, 0.0532], ["Ga", 0.6658, 0.1669, 0.0534], ["Ga", 0.834, 0.5015, 0.0522], ["Ga", 0.0008, 0.834, 0.0516], ["Ga", 0.0006, 0.3349, 0.0532], ["N", 0.0, 0.5, 0.066], ["N", 0.1667, 0.8333, 0.066], ["N", 0.0, 0.0, 0.066], ["N", 0.1667, 0.3333, 0.066], ["N", 0.3333, 0.6667, 0.066], ["N", 0.3333, 0.1667, 0.066], ["N", 0.5, 0.5, 0.066], ["N", 0.6667, 0.8333, 0.066], ["N", 0.5, 0.0, 0.066], ["N", 0.6667, 0.3333, 0.066], ["N", 0.8333, 0.6667, 0.066], ["N", 0.8333, 0.1667, 0.066], ["Ga", 0.0, 0.5, 0.106], ["Ga", 0.1667, 0.8333, 0.106], ["Ga", 0.0, 0.0, 0.106], ["Ga", 0.1667, 0.3333, 0.106], ["Ga", 0.3333, 0.6667, 0.106], ["Ga", 0.3333, 0.1667, 0.106], ["Ga", 0.5, 0.5, 0.106], ["Ga", 0.6667, 0.8333, 0.106], ["Ga", 0.5, 0.0, 0.106], ["Ga", 0.6667, 0.3333, 0.106], ["Ga", 0.8333, 0.6667, 0.106], ["Ga", 0.8333, 0.1667, 0.106], ["N", 0.1667, 0.6667, 0.119], ["N", 0.3333, 1.0, 0.119], ["N", 0.1667, 0.1667, 0.119], ["N", 0.3333, 0.5, 0.119], ["N", 0.5, 0.8333, 0.119], ["N", 0.5, 0.3333, 0.119], ["N", 0.6667, 0.6667, 0.119], ["N", 0.8333, 1.0, 0.119], ["N", 0.6667, 0.1667, 0.119], ["N", 0.8333, 0.5, 0.119], ["N", 0.0, 0.8333, 0.119], ["N", 1.0, 0.3333, 0.119], ["Ga", 0.1667, 0.6667, 0.1589], ["Ga", 0.3333, 1.0, 0.1589], ["Ga", 0.1667, 0.1667, 0.1589], ["Ga", 0.3333, 0.5, 0.1589], ["Ga", 0.5, 0.8333, 0.1589], ["Ga", 0.5, 0.3333, 0.1589], ["Ga", 0.6667, 0.6667, 0.1589], ["Ga", 0.8333, 1.0, 0.1589], ["Ga", 0.6667, 0.1667, 0.1589], ["Ga", 0.8333, 0.5, 0.1589], ["Ga", 0.0, 0.8333, 0.1589], ["Ga", 1.0, 0.3333, 0.1589], ["N", 0.0, 0.5, 0.172], ["N", 0.1667, 0.8333, 0.172], ["N", 0.0, 0.0, 0.172], ["N", 0.1667, 0.3333, 0.172], ["N", 0.3333, 0.6667, 0.172], ["N", 0.3333, 0.1667, 0.172], ["N", 0.5, 0.5, 0.172], ["N", 0.6667, 0.8333, 0.172], ["N", 0.5, 0.0, 0.172], ["N", 0.6667, 0.3333, 0.172], ["N", 0.8333, 0.6667, 0.172], ["N", 0.8333, 0.1667, 0.172], ["Ga", 0.0, 0.5, 0.2119], ["Ga", 0.1667, 0.8333, 0.2119], ["Ga", 0.0, 0.0, 0.2119], ["Ga", 0.1667, 0.3333, 0.2119], ["Ga", 0.3333, 0.6667, 0.2119], ["Ga", 0.3333, 0.1667, 0.2119], ["Ga", 0.5, 0.5, 0.2119], ["Ga", 0.6667, 0.8333, 0.2119], ["Ga", 0.5, 0.0, 0.2119], ["Ga", 0.6667, 0.3333, 0.2119], ["Ga", 0.8333, 0.6667, 0.2119], ["Ga", 0.8333, 0.1667, 0.2119], ["N", 0.1667, 0.6667, 0.225], ["N", 0.3333, 1.0, 0.225], ["N", 0.1667, 0.1667, 0.225], ["N", 0.3333, 0.5, 0.225], ["N", 0.5, 0.8333, 0.225], ["N", 0.5, 0.3333, 0.225], ["N", 0.6667, 0.6667, 0.225], ["N", 0.8333, 1.0, 0.225], ["N", 0.6667, 0.1667, 0.225], ["N", 0.8333, 0.5, 0.225], ["N", 0.0, 0.8333, 0.225], ["N", 1.0, 0.3333, 0.225], ["H", 0.3333, 1.0, 0.2458], ["H", 0.1667, 0.1667, 0.2458], ["H", 0.3333, 0.5, 0.2458], ["H", 0.5, 0.8333, 0.2458], ["H", 0.6667, 0.6667, 0.2458], ["H", 0.6667, 0.1667, 0.2458], ["H", 0.8333, 0.5, 0.2458], ["H", 0.0, 0.8333, 0.2458], ["H", 1.0, 0.3333, 0.2458], ["O", 0.157, 0.7983, 0.837], ["Ta", 0.5093, 0.6691, 0.9381], ["O", 0.2471, 0.0859, 0.6427], ["O", 0.4086, 0.9945, 0.7245], ["Si", 0.5678, 0.4994, 0.802], ["O", 0.5556, 0.1874, 0.9178], ["O", 0.6685, 0.3057, 0.7568], ["O", 0.4701, 0.453, 0.7753], ["O", 0.2805, 0.5334, 0.6911], ["O", 0.8847, 0.5045, 0.6523], ["O", 0.5078, 0.5677, 0.8231], ["O", 0.947, 0.8341, 0.7739], ["O", 0.1575, 0.6031, 0.8687], ["Si", 0.3465, 0.3176, 0.7613], ["Si", 0.8814, 0.7163, 0.7979], ["O", 0.9345, 0.0763, 0.793], ["Ta", 0.0647, 0.65, 0.6375], ["O", 0.4753, 0.5106, 0.9643], ["Ta", 0.5384, 0.1899, 0.8272], ["O", 0.5232, 0.0397, 0.9631], ["O", 0.5906, 0.2453, 0.8634], ["Ta", 0.3284, 0.7553, 0.8896], ["O", 0.3487, 0.2239, 0.9641], ["O", 0.3035, 0.5691, 0.6067], ["O", 0.1457, 0.2587, 0.6089], ["O", 0.4537, 0.972, 0.611], ["O", 0.8398, 0.6871, 0.9603], ["Si", 0.6614, 0.2491, 0.8923], ["O", 0.8845, 0.0812, 0.8435], ["O", 0.6347, 0.5156, 0.6523], ["Si", 0.3515, 0.6764, 0.6733], ["Si", 0.7946, 0.1802, 0.6969], ["Si", 0.7777, 0.2463, 0.7522], ["O", 0.4428, 0.7613, 0.8584], ["O", 0.885, 0.273, 0.7763], ["O", 0.7768, 0.1947, 0.9424], ["O", 0.8369, 0.8337, 0.8839], ["O", 0.5159, 0.3761, 0.6955], ["O", 0.7976, 0.6736, 0.6101], ["Ta", 0.3048, 0.3419, 0.9437], ["Ta", 0.0305, 0.0804, 0.7018], ["Si", 0.8226, 0.8361, 0.622], ["O", 0.0363, 0.5264, 0.9628], ["O", 0.0007, 0.921, 0.9271], ["O", 0.2133, 0.2323, 0.7802], ["Ta", 0.3623, 0.4216, 0.6995], ["O", 0.3589, 0.066, 0.8398], ["Si", 0.6611, 0.5229, 0.6209], ["O", 0.5312, 0.8315, 0.8022], ["O", 0.7415, 0.1588, 0.8894], ["O", 0.5391, 0.6028, 0.6946], ["O", 0.2139, 0.2326, 0.6879], ["O", 0.4292, 0.8107, 0.6922], ["O", 0.6895, 0.8378, 0.6097], ["O", 0.1311, 0.7759, 0.6085], ["O", 0.3911, 0.9975, 0.6693], ["Ta", 0.0711, 0.5977, 0.8311], ["O", 0.4166, 0.1978, 0.6051], ["O", 0.1039, 0.9927, 0.8575], ["O", 0.6579, 0.669, 0.9189], ["Ta", 0.1752, 0.2032, 0.6432], ["O", 0.6933, 0.4087, 0.6077], ["O", 0.3729, 0.4952, 0.9186], ["O", 0.2383, 0.6143, 0.8139], ["O", 0.3245, 0.9086, 0.887], ["Ta", 0.8808, 0.2036, 0.8141], ["O", 0.9912, 0.0731, 0.9655], ["Si", 0.9013, 0.7699, 0.6762], ["Ta", 0.06, 0.037, 0.7783], ["Ta", 0.807, 0.3228, 0.6363], ["Si", 0.6313, 0.5331, 0.6854], ["O", 0.9856, 0.3573, 0.9063], ["O", 0.5173, 0.5233, 0.6089], ["O", 0.856, 0.2559, 0.6673], ["O", 0.4672, 0.7841, 0.9157], ["O", 0.6553, 0.0822, 0.7503], ["O", 0.5579, 0.3577, 0.8147], ["Ta", 0.4294, 0.0899, 0.6345], ["Ta", 0.8524, 0.7395, 0.9241], ["O", 0.3285, 0.4047, 0.6483], ["O", 0.8692, 0.0899, 0.7052], ["O", 0.2173, 0.6657, 0.6565], ["O", 0.4615, 0.0814, 0.7914], ["O", 0.969, 0.9512, 0.6094], ["O", 0.7945, 0.6301, 0.6931], ["Si", 0.4637, 0.9712, 0.6957], ["O", 0.658, 0.3239, 0.9641], ["O", 0.9075, 0.0889, 0.9152], ["O", 0.1795, 0.3595, 0.9648], ["O", 0.9797, 0.8944, 0.6978], ["O", 0.8422, 0.2943, 0.7212], ["O", 0.3098, 0.3892, 0.7352], ["O", 0.9193, 0.5186, 0.8565], ["O", 0.1712, 0.1913, 0.9217], ["Si", 0.0218, 0.0734, 0.9334], ["O", 0.8124, 0.207, 0.609], ["O", 0.4551, 0.6731, 0.6496], ["O", 0.3221, 0.662, 0.9623], ["O", 0.7002, 0.1709, 0.8208], ["O", 0.8728, 0.7982, 0.8256], ["O", 0.8147, 0.8103, 0.6544], ["O", 0.1707, 0.6436, 0.9181], ["Si", 0.1773, 0.6613, 0.9517], ["O", 0.6291, 0.8023, 0.9637], ["Ta", 0.4297, 0.6908, 0.8235], ["Si", 0.6217, 0.1841, 0.9476], ["Si", 0.3963, 0.5438, 0.6285], ["O", 0.1848, 0.8038, 0.9622], ["O", 0.7805, 0.4063, 0.8999], ["Si", 0.8562, 0.201, 0.9139], ["O", 0.1547, 0.9971, 0.8061], ["O", 0.0725, 0.0781, 0.7383], ["O", 0.988, 0.4853, 0.6112], ["O", 0.6127, 0.2248, 0.6449], ["O", 0.0006, 0.3792, 0.8254], ["O", 0.9645, 0.6317, 0.8034], ["O", 0.9479, 0.6622, 0.9074], ["Si", 0.1957, 0.9583, 0.8357], ["Ta", 0.9813, 0.5198, 0.8937], ["O", 0.7219, 0.6032, 0.791], ["Ta", 0.9131, 0.9296, 0.8535], ["Ta", 0.5017, 0.122, 0.7553], ["O", 0.0051, 0.1013, 0.66], ["O", 0.6307, 0.0774, 0.6927], ["O", 0.3933, 0.2128, 0.7486], ["O", 0.0244, 0.7658, 0.6596]]}, "definitions": "The barrier for holes is the channel's valence edge less the insulator's, and that for electrons is the insulator's conduction edge less the channel's. By our own rule, the glass's valence edge passes over one filled level for every 20 anions, which in oxides usually puts it 0.2 to 0.7 eV under the highest, and with nitrogen can put it further. Its conduction edge passes over up to as many empty levels that are spread over fewer than ten atoms.", "run_times": ["r²SCAN and HSE06 on the channel's crystal (4 atoms): 11 s on 16 vCPUs (Intel Xeon).", "melt, quench and vibrations of the glass with PET-MAD, 6 runs (104 atoms): 1,718 to 2,191 s each on 4 vCPUs (AMD EPYC).", "r²SCAN relaxation of the glass in the DFT code, 6 runs (104 atoms): 182 to 539 s each on 16 vCPUs (AMD EPYC, Intel Xeon).", "levels of the glass in the DFT code, once with HSE06 and twice with dielectric-dependent PBE0, 6 runs (104 atoms): 229 to 577 s each on 16 vCPUs (AMD EPYC, Intel Xeon).", "melt and quench of the insulator on the channel with PET-MAD, 10 runs (294 atoms): 767 to 2,152 s each on 16 vCPUs (AMD EPYC, Intel Xeon).", "r²SCAN relaxation of the stack in the DFT code, 10 runs (384 atoms): 377 to 738 s each on 16 vCPUs (AMD EPYC, Intel Xeon)."]}